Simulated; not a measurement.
{"formula": "HgCd4Te5", "space_group": "R3m", "property": "effective masses", "method": {"name": "r²SCAN+rVV10 without spin–orbit coupling or phonons, as the bare bands' conductivity masses, averaged over each edge's carriers at 300 K", "program": "The DFT code and BoltzTraP2 26.3.1", "known_error": "In our tests against HSE06 with spin–orbit coupling, r²SCAN's mean masses were 8% off for the electrons of 12 semiconductors and 13% off for the holes of nine, which were mostly too light."}, "notes": ["A carrier's mass is the harmonic mean over directions.", "The distance to the next band is the least at one k-point, among the states within 0.1 eV of the edge.", "Spin–orbit coupling on its heavy atoms can change the masses markedly.", "Spin–orbit coupling splits a degenerate valence top, and can make the holes' density-of-states mass lighter.", "The remaining notes are on the crystal's structure and ground state.", "The ground state's two gaps alone don't show whether spin–orbit coupling has inverted the bands.", "Without spin–orbit coupling, a narrow gap in r²SCAN+rVV10 of a compound of Sb, Te, Hg or Tl can be too wide as well as too narrow.", "With spin–orbit coupling a gap in r²SCAN+rVV10 is usually too narrow, unless the bands are inverted, so it needn't be nearer the real one than the gap without."], "structure": {"cell": {"a": 4.61, "c": 56.435}, "sites": [["Hg", "3a", 0, 0, 0], ["Cd", "3a", 0, 0, 0.2], ["Cd", "3a", 0, 0, 0.3999], ["Cd", "3a", 0, 0, 0.5999], ["Cd", "3a", 0, 0, 0.8], ["Te", "3a", 0, 0, 0.0501], ["Te", "3a", 0, 0, 0.25], ["Te", "3a", 0, 0, 0.45], ["Te", "3a", 0, 0, 0.6499], ["Te", "3a", 0, 0, 0.85]], "relaxed_in": "r²SCAN+rVV10", "starting_structure": "a calculated one from the Alexandria database"}, "values": {"electron_mass_mₑ": 0.071, "electron_masses_by_direction_mₑ": {"in the ab plane": 0.065, "along c": 0.087}, "electron_density_of_states_mass_mₑ": 0.065, "effective_density_of_conduction_states_at_300_K_per_cm3": 4.1e+17, "conduction_bottom_at": "Γ", "distance_to_the_next_conduction_band_eV": 0.92, "hole_mass_mₑ": 0.76, "hole_masses_by_direction_mₑ": {"in the ab plane": 0.54, "along c": 4.0}, "hole_density_of_states_mass_mₑ": 1.4, "effective_density_of_valence_states_at_300_K_per_cm3": 4.2e+19, "valence_top_at": "Γ", "distance_to_the_next_valence_band_eV": 0.0}, "ground_state": {"method": "r²SCAN+rVV10", "program": "dft", "energy_above_hull_meV_per_atom": 2, "magnetic_order": "none"}, "notes_on_the_results": {"notes": ["Two bands meet at the valence top."]}, "run_times": {"this_property": ["r²SCAN+rVV10 single point with band energies, 2 runs (10 atoms, 100 k-points): 13 s (bands at 1 k-point) and 24 s (bands at 24 k-points) on 4 vCPUs (AMD EPYC).", "r²SCAN+rVV10 single point with band energies, 5 runs (10 atoms, 100 k-points): from 16 s (bands at 74 k-points) to 43 s (bands at 320 k-points) on 16 vCPUs (AMD EPYC), summing to 2.3 min.", "BoltzTraP2, band interpolation and Boltzmann transport (10 atoms, 8 bands, 386 irreducible k-points): 11 s on 4 vCPUs (AMD EPYC).", "Together these used 40 vCPU-minutes."]}}